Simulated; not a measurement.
{"formula": "Cs6Au2IBr3", "space_group": "C2/m", "property": "orbital make-up of the electronic states", "method": {"name": "r²SCAN+rVV10, with Löwdin's projections of the states", "program": "our DFT code", "known_error": "In our tests on 61 crystals, our DFT code and VASP agreed within 0.05 eV on a centre and 1 point on a share nine times in ten, but another choice of orbitals often changes a share by 10 to 60% of itself, and typically moves a centre by 0.1 eV, or by 0.3 for an early metal's d and 0.7 for a metal's p."}, "notes": ["Our DFT code projects the states on free atoms' orbitals, made orthogonal by Löwdin's method, and our own script averages over energy, so counts and shares are approximate.", "A shell's centre is the mean energy of the middle 80% of its filled states, over all its element's atoms, and its marks are the means around their 10% and 90% points. Its count includes its share of the bonds, so a formally empty shell has one too.", "Energies are from the valence-band top, and states are counted down to −12 eV, or −17 for Cs 5p, I 5p and Br 4p. A shell may have gaps between its marks, so its centre is a mean and needn't be a level. Weight in a distant band can pull a mark far out, and the centre too.", "The shares of the highest filled and the lowest empty state are means over any states that are degenerate with them. Those within 0.3 eV can differ, since a flatter band nearby can outweigh that state.", "The empty d shell of Cs isn't projected on, so the other atoms' shares take in part of that weight.", "These states are calculated without spin–orbit coupling, which would split Au 5d, Br 4p, Cs 5p and I 5p.", "The remaining notes are on the crystal's structure and ground state.", "In our tests on compounds of Rh, Ir, Pd, Pt or Au with oxygen or a halogen, the gap in r²SCAN+rVV10 was typically 30 to 50% narrower than HSE06's, which may itself be too wide."], "caution": "Some of these results are doubtful; see the notes after them.", "structure": {"cell": {"a": 22.467, "b": 5.14, "c": 10.324, "beta": 103.72}, "sites": [["Cs", "4i", 0.1665, 0, 0.5839], ["Cs", "4i", 0.172, 0, 0.0874], ["Cs", "4i", 0.4979, 0, 0.7359], ["Au", "4i", 0.3316, 0, 0.6638], ["I", "2a", 0, 0, 0], ["Br", "2c", 0, 0, 0.5], ["Br", "4i", 0.336, 0, 0.1679]], "relaxed_in": "r²SCAN+rVV10", "starting_structure": "a calculated one from the Alexandria database"}, "values": {"filled_shells": {"Cs 5p": {"electrons_per_atom": 6.0, "centre_eV": -7.32, "lower_mark_eV": -7.5, "upper_mark_eV": -7.2}, "Au 5d": {"electrons_per_atom": 10.0, "centre_eV": -1.01, "lower_mark_eV": -1.1, "upper_mark_eV": -0.9}, "I 5p": {"electrons_per_atom": 5.7, "centre_eV": -0.84, "lower_mark_eV": -1.3, "upper_mark_eV": -0.7}, "Br 4p": {"electrons_per_atom": 5.8, "centre_eV": -1.36, "lower_mark_eV": -1.5, "upper_mark_eV": -1.1}}, "shares_within_0.3_eV_of_the_valence_band_top_percent": {"Br 4p": 4, "I 5p": 1, "the rest": 94}, "shares_within_0.3_eV_of_the_conduction_band_bottom_percent": {"Br 4p": 2, "the rest": 98}, "shares_of_the_highest_filled_state_percent": {"Br 4p": 3, "I 5p": 1, "the rest": 96}, "shares_of_the_lowest_empty_state_percent": {"I 5p": 1, "the rest": 98}}, "ground_state": {"method": "r²SCAN+rVV10", "program": "our DFT code", "energy_above_hull_meV_per_atom": 70, "magnetic_order": "none"}, "notes_on_the_results": {"notes": ["The highest energy at which Cs 5p holds most of the states is −7.10 eV, and the next band begins 5.45 eV above that.", "The rest of the states lies in shells that aren't named, such as most elements' outer s, or in no orbital, as between the atoms. At the valence-band top and conduction-band bottom it is so large that the named shells are a poor description. Most metals' empty p shells aren't projected on, so their neighbours' counts and shares take in part of that weight."]}, "run_times": {"this_property": ["Our DFT code, r²SCAN+rVV10 single point with density of states (12 atoms, 75 k-points, 726-point k-mesh for the density of states): 1.9 min on 16 vCPUs (Intel Xeon)."]}}